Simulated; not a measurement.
{"formula": "CsPd2Te3", "space_group": "P-3m1", "property": "spin–orbit splittings at the band edges", "method": {"name": "r²SCAN with spin–orbit coupling", "program": "dft", "known_error": "In our tests on 11 semiconductors with no atom heavier than tellurium, r²SCAN's split-off energies were typically 5% under the measured ones (in Carrier and Wei, arXiv:cond-mat/0403409), while its gaps are usually too narrow, and its spin splittings have had only one test against measurement (Sakano et al., arXiv:1205.3005)."}, "notes": ["The bands, and so the gap, were made self-consistent with spin–orbit coupling, with no atom moved.", "The crystal has an inversion, which with time reversal keeps every level twofold, so no band's spins are split.", "Coordinates of k are in the reciprocal axes of the conventional cell.", "The remaining notes are on the crystal's structure and ground state.", "Without spin–orbit coupling, a narrow gap in r²SCAN+rVV10 of a compound of Sb, Te, Hg or Tl can be too wide as well as too narrow."], "caution": "The crystal's structure or ground state is in some doubt; see the notes after the results.", "values": {"r²SCAN_gap_without_the_coupling_eV": 0.54, "r²SCAN_gap_with_the_coupling_eV": 0.53, "valence_top_at": "K", "conduction_bottom_at": "near k = (0.48, 0, 0.25)", "valence_spin_splitting_meV": 0, "valence_spin_splitting_coefficient_α_eV_Å": 0, "conduction_spin_splitting_meV": 0, "conduction_spin_splitting_coefficient_α_eV_Å": 0}, "structure": {"cell": {"a": 7.924, "c": 7.253}, "sites": [["Cs", "2d", "1/3", "2/3", 0.3712], ["Pd", "1a", 0, 0, 0], ["Pd", "3e", 0.5, 0, 0], ["Te", "6i", 0.17, 0.83, 0.8158]], "relaxed_in": "r²SCAN+rVV10", "starting_structure": "a calculated one, made by putting other elements into a structure from the Materials Project or the Crystallography Open Database and relaxing it with the learned potential PET-OMat"}, "ground_state": {"method": "r²SCAN+rVV10", "program": "dft", "energy_above_hull_meV_per_atom": 23, "magnetic_order": "none"}, "notes_on_the_results": {"notes": ["Without the coupling, neither edge is a threefold level that lies clear of the other bands, so no split-off energy is given.", "The remaining notes are on the crystal's structure and ground state.", "Another structure of this formula, one from Alexandria in space group R-3m, lies 11 meV per atom below the crystal."]}, "run_times": {"this_property": ["r²SCAN single point, 2 runs (12 atoms): 10 s (36 k-points) and 17 s (5×5×5 k-mesh) on 4 vCPUs (Intel Xeon).", "r²SCAN single point with band energies (12 atoms, 80 k-points, bands at 53 k-points): 7 s on 16 vCPUs (AMD EPYC).", "r²SCAN single point with band energies, 2 runs (12 atoms, 80 k-points): 19 s (bands at 12 k-points) and 22 s (bands at 29 k-points) on 4 vCPUs (Intel Xeon).", "r²SCAN+SOC single point with band energies (12 atoms, 48 k-points, with a search for the band edges over many further k-points): 40 s on 16 vCPUs (Intel Xeon).", "Together these used 17 vCPU-minutes."]}}